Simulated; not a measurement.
{"series": "CH2C(O)O*, on the clean faces of conductors", "what_changes": "the face", "about": "These values are gathered from the members' own records, and the series may have further members that aren't given here. A pair of members is compared in the methods that have both. The methods disagree on it if two put it in opposite orders, each by more than any stated margin, and it's otherwise too close to tell if one is within that margin. Signs are counted likewise. A percentage is null where the mean size is within the margin. Agreement between methods doesn't show that they're right.", "quantities": [{"quantity": "the energy of 2 CH4(g) + 2 H2O(g) → CH2C(O)O* + 5 H2(g), in eV", "methods_and_checks": ["Plane-wave PAW DFT. rev-vdW-DF2 made the structures and vibrations, from starts that learned potentials proposed, and r²SCAN+rVV10, optB88-vdW and RPBE are single points on those structures. optB88-vdW is close kin to rev-vdW-DF2, so their agreement shows little, and RPBE has no dispersion, so it binds large fragments too weakly. A star marks what is adsorbed. Each fragment is alone in its cell on a clean face, where a film that grows is crowded and rough. Energies are electronic, with no zero-point energy unless they say so. Against 9 binding energies of H, O and small molecules on Ru, Rh and Ir, derived from measurements, the mean absolute error was 0.33 eV (29% of the mean size) in rev-vdW-DF2, 0.49 (43%) in r²SCAN+rVV10, 0.33 (29%) in optB88-vdW and 0.29 (25%) in RPBE. In rev-vdW-DF2, all of them were too strong. RPBE's error is mostly that of NH₃ and two alkanes, which it binds too weakly or not at all. In rev-vdW-DF2, 7 differences between them of over 0.2 eV (0.61 on average) were 25% off, and 100% had the right sign. So rev-vdW-DF2 missed our pass mark (0.2 eV and 25%, with differences under 50% off and 85% right in sign). Trends between faces are barely tested. No measured case had a halogen, a precursor or a large ligand, or was on Mo or a compound."], "members": [{"member": "Co(0001)", "rev-vdW-DF2": 2.35, "r²SCAN+rVV10": 2.38, "optB88-vdW": 2.27, "RPBE": 3.88}, {"member": "Cu(111)", "rev-vdW-DF2": 3.09, "r²SCAN+rVV10": 3.0, "optB88-vdW": 2.95, "RPBE": 4.45}, {"member": "Ir(100)", "rev-vdW-DF2": 1.77, "r²SCAN+rVV10": 1.81, "optB88-vdW": 1.7, "RPBE": 3.21}, {"member": "Ir(111)", "rev-vdW-DF2": 2.28, "r²SCAN+rVV10": 2.3, "optB88-vdW": 2.21, "RPBE": 3.68}, {"member": "Ir(211)", "rev-vdW-DF2": 1.74, "r²SCAN+rVV10": 1.84, "optB88-vdW": 1.63, "RPBE": 3.16}, {"member": "Mo(110)", "rev-vdW-DF2": 0.64, "r²SCAN+rVV10": 0.75, "optB88-vdW": 0.51, "RPBE": 2.09}, {"member": "Mo(111)", "rev-vdW-DF2": 0.17, "r²SCAN+rVV10": 0.28, "optB88-vdW": 0.06, "RPBE": 1.43}, {"member": "Mo(321)", "rev-vdW-DF2": 0.29, "r²SCAN+rVV10": 0.35, "optB88-vdW": 0.28, "RPBE": 1.73}, {"member": "Ni(111)", "rev-vdW-DF2": 2.53, "r²SCAN+rVV10": 2.42, "optB88-vdW": 2.43, "RPBE": 3.98}, {"member": "Pt(111)", "rev-vdW-DF2": 3.04, "r²SCAN+rVV10": 3.05, "optB88-vdW": 2.96, "RPBE": 4.44}, {"member": "Rh(100)", "rev-vdW-DF2": 1.82, "r²SCAN+rVV10": 1.85, "optB88-vdW": 1.71, "RPBE": 3.25}, {"member": "Rh(111)", "rev-vdW-DF2": 2.31, "r²SCAN+rVV10": 2.36, "optB88-vdW": 2.2, "RPBE": 3.68}, {"member": "Rh(211)", "rev-vdW-DF2": 1.88, "r²SCAN+rVV10": 1.96, "optB88-vdW": 1.73, "RPBE": 3.28}, {"member": "Ru(0001)", "rev-vdW-DF2": 1.6, "r²SCAN+rVV10": 1.68, "optB88-vdW": 1.52, "RPBE": 2.99}, {"member": "Ru(10-11)", "rev-vdW-DF2": 1.33, "r²SCAN+rVV10": 1.4, "optB88-vdW": 1.26, "RPBE": 2.83}, {"member": "Ru(10-15)", "rev-vdW-DF2": 1.13, "r²SCAN+rVV10": 1.22, "optB88-vdW": 1.05, "RPBE": 2.43}], "agreement": {"margin": 0.05, "all methods but RPBE": {"on_each_member's_sign": {"agree": 16, "disagree": 0}, "on_each_pair's_order": {"agree": 111, "disagree": 0, "too_close_to_tell": 9}}, "all methods": {"on_each_member's_sign": {"agree": 16, "disagree": 0}, "on_each_pair's_order": {"agree": 111, "disagree": 0, "too_close_to_tell": 9}}, "r²SCAN+rVV10 against rev-vdW-DF2": {"on_each_member's_sign": {"agree": 16, "disagree": 0}, "on_each_pair's_order": {"agree": 113, "disagree": 0, "too_close_to_tell": 7}, "mean_difference": 0.0425, "mean_absolute_difference_as_percent_of_the_mean_size": 3.9, "mean_absolute_difference_in_changes_between_members_as_percent_of_their_mean_size": 6.7}, "optB88-vdW against rev-vdW-DF2": {"on_each_member's_sign": {"agree": 16, "disagree": 0}, "on_each_pair's_order": {"agree": 113, "disagree": 0, "too_close_to_tell": 7}, "mean_difference": -0.0937, "mean_absolute_difference_as_percent_of_the_mean_size": 5.4, "mean_absolute_difference_in_changes_between_members_as_percent_of_their_mean_size": 3.7}, "RPBE against rev-vdW-DF2": {"on_each_member's_sign": {"agree": 16, "disagree": 0}, "on_each_pair's_order": {"agree": 114, "disagree": 0, "too_close_to_tell": 6}, "mean_difference": 1.41, "mean_absolute_difference_as_percent_of_the_mean_size": 80.6, "mean_absolute_difference_in_changes_between_members_as_percent_of_their_mean_size": 7.4}}}]}